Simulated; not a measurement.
{"formula": "AgCrO3F", "space_group": "C2/m", "property": "electronic permittivity and Born charges", "method": {"name": "HSE06 perturbation theory, with the ions held, on the structure from r²SCAN", "program": "dft", "known_error": "In our tests of HSE06 on 19 crystals without moments, the electronic permittivity was typically 2% from the measured one, and at worst 35% too low."}, "notes": ["The indices and the reflectance, at normal incidence, hold well below the gap and above the vibrations, and the polarisability is by Clausius and Mossotti's relation. A single permittivity is a mean over directions, and the single index and the reflectance follow from the mean electronic permittivity. The principal indices are listed lowest first, and the birefringence is their spread.", "Tensors have x along a and y in the plane of a and b, and a Born tensor is that of the atom at its site's listed position, with a row for each direction of the field. An element's sites are numbered in the structure's order.", "The structure's stability wasn't tested in HSE06.", "The remaining notes are on the crystal's structure and ground state.", "The gap in r²SCAN is typically 20 to 30% too narrow, by our tests."], "caution": "The crystal's structure or ground state is in some doubt; see the notes after the results.", "structure": {"cell": {"a": 9.501, "b": 7.634, "c": 4.923, "beta": 98.61}, "sites": [["Ag", "4g", 0, 0.2331, 0], ["Cr", "4i", 0.2873, 0, 0.39], ["O", "4i", 0.1197, 0, 0.2633], ["O", "8j", 0.1378, 0.3269, 0.7064], ["F", "4i", 0.3155, 0, 0.7504]], "relaxed_in": "r²SCAN", "starting_structure": "a calculated one from the Open Quantum Materials Database"}, "values": {"electronic_permittivity": 3.56, "refractive_index": 1.89, "principal_refractive_indices": [1.735, 1.895, 2.017], "birefringence": 0.281, "reflectance_below_the_gap": 0.094, "electronic_polarisability_Å3_per_formula_unit": 9.69, "electronic_permittivity_tensor": [[4.06, 0, 0.07], [0, 3.59, 0], [0.07, 0, 3.02]], "born_charges_e": [{"site": "Ag", "mean": 1.23, "tensor": [[1.29, 0, 0.23], [0, 1.31, 0], [0.16, 0, 1.09]]}, {"site": "Cr", "mean": 3.17, "tensor": [[3.56, 0, 0.19], [0, 3.05, 0], [0.4, 0, 2.9]]}, {"site": "O1", "mean": -1.39, "tensor": [[-2.75, 0, -1.08], [0, -0.67, 0], [-0.47, 0, -0.76]]}, {"site": "O2", "mean": -1.01, "tensor": [[-0.86, -0.85, 0.35], [-0.76, -1.62, 0.42], [0.01, -0.05, -0.55]]}, {"site": "F", "mean": -0.98, "tensor": [[-0.37, 0, -0.05], [0, -0.44, 0], [-0.1, 0, -2.13]]}]}, "ground_state": {"method": "r²SCAN", "program": "dft", "energy_above_hull_meV_per_atom": 18, "magnetic_order": "none"}, "notes_on_the_results": {"notes": ["Light that passes straight through the layers has indices of 1.895 and 2.015, which differ by 0.120.", "The remaining notes are on the crystal's structure and ground state.", "The crystal's relaxation moved far from the starting structure."]}, "run_times": {"this_property": ["HSE06 single point (12 atoms, 30 k-points): 13 s on 16 vCPUs (Intel Xeon).", "HSE06 DFPT permittivity and Born charges with their ground state (12 atoms, 30 k-points, further k-points of its own for the field's response): 63 s on 16 vCPUs (Intel Xeon).", "Together these used 20 vCPU-minutes."]}}